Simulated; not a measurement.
{"formula": "Mn5SnO12", "space_group": "C2/m", "property": "lattice thermal conductivity", "of": {"temperature_K": 600}, "method": {"name": "the phonons' Boltzmann equation with three-phonon, four-phonon and isotope scattering but none by spins, and wave-like tunnelling between branches, on forces from r²SCAN+U+rVV10", "program": "The DFT code, phono3py 4.13 and FourPhonon 1.3, with our own scripts for the force constants", "known_error": "In our test of r²SCAN+rVV10 near 300 K on 14 crystals of layers or chains, and none of molecules, it was typically a factor of 1.4 from the measured value, and mostly too high. None of those was a metal or a magnet, or held hydrogen."}, "notes": ["The conductivity is a mean over directions, for the perfect lattice as it is at 0 K, whether or not that survives to this temperature.", "The force constants were fitted to the forces in 78 randomly displaced supercells, with Born charges found by perturbation theory with PBEsol+U, on the crystal as relaxed in that, with a U of 3.9 eV on Mn.", "Across weak bonds the value is the least sure: in three layered crystals, other random supercells moved it by 11 to 24%, and the ratio of the best direction to the worst by up to 37%.", "The forces are those of the ferromagnetic state that was calculated, at 0 K. Heat that the spins carry is left out, and so is their scattering of phonons. That scattering would lower the lattice's part, above all where the spins are disordered. In our test at 300 K, MnF₂, MnO and MnTe, and NiO and Fe₂O₃ with a U, came out at 0.7 to 1.4 times their measured conductivities, but Cr₂O₃ at 3.4 times.", "The strongest bonds set the cubic forces' share, which says little of a loosely held atom.", "The carriers' medians are weighted by the heat that each mode carries, and that of the free path needn't be the product of the other two. These medians follow whichever modes still carry the heat, so more scattering can raise them.", "The carriers' speed along a direction is only its part that way, and the figures that name no direction are of the mean.", "Branches are counted from the lowest at each wavevector.", "The phonons' mesh has 350 wavevectors, and a listed mode's share of the heat is that of all its equivalent wavevectors together. The modes nearest Γ also stand for the longer waves that the mesh misses, so their shares, and those of the lowest frequencies, depend on the mesh.", "Tunnelling between branches is in the conductivity, and is left out of the shares of the heat and of the medians.", "This cell is nearly made up of copies of a smaller one, whose branches it folds together, so tunnelling's share isn't settled. In our test, on structures that a learned potential relaxed and with its forces, practically pure MgO, Si and AlN in cells of 16 to 64 atoms got 11 to 25% less conductivity than in their own cells, and up to 22% of it counted as tunnelling, against under 1%.", "The crystal is taken as perfectly ordered, and any mixing of its elements on one kind of site, as in a solid solution, would usually lower the conductivity, and greatly if their masses differ widely.", "An element's sites are numbered in the order in which the structure lists them.", "The heat capacity and the diffusivity too are the vibrations' alone.", "Wavevectors q are in the reciprocal axes of the conventional cell.", "The values leave out spin–orbit coupling.", "The remaining notes are on the crystal's structure and ground state.", "In our tests on oxides, the gap in r²SCAN with a U missed measured ones by 0.5 eV on average, and was about as often too wide as too narrow.", "r²SCAN+U+rVV10 can choose the wrong magnetic order, or give one to a crystal that really has none."], "structure": {"cell": {"a": 5.066, "b": 8.775, "c": 8.939, "beta": 100.89}, "sites": [["Mn", "2a", 0, 0, 0], ["Mn", "4g", 0, 0.3331, 0], ["Mn", "4h", 0, 0.1667, 0.5], ["Sn", "2d", 0, 0.5, 0.5], ["O", "4i", 0.1824, 0, 0.6121], ["O", "4i", 0.3687, 0, 0.1058], ["O", "8j", 0.1319, 0.1666, 0.8955], ["O", "8j", 0.2149, 0.3225, 0.6121]], "relaxed_in": "r²SCAN+U+rVV10 (U = 1.7 eV on Mn)", "starting_structure": "a calculated one from the Alexandria database"}, "values": {"conductivity_W_per_m_K": 18, "conductivity_by_axis_W_per_m_K": {"a": 27, "b": 26, "c": 1.7}, "principal_conductivities_W_per_m_K": [0.75, 26, 27], "isotopically_pure_conductivity_W_per_m_K": 18, "conductivity_in_100_nm_grains_W_per_m_K": 14, "conductivity_by_axis_within_one_100_nm_grain_W_per_m_K": {"a": 22, "b": 20, "c": 1.4}, "frequency_below_which_heat_is_carried_in_100_nm_grains_cm-1": {"50%": 169, "90%": 334}, "percent_of_heat_by_the_lowest_three_branches_in_100_nm_grains": 17, "lattice_thermal_diffusivity_mm2_per_s": 5.2, "isochoric_heat_capacity_MJ_per_m3_K": 3.46, "heat_carriers": {"median_free_path_nm": 19, "median_speed_km_per_s": 4.8, "median_lifetime_ps": 3.7, "percent_of_heat_capacity_that_carries_half_the_heat": 3.8}, "heat_carriers_along_the_best_direction": {"median_speed_km_per_s": 4.2, "median_lifetime_ps": 3.5, "percent_of_heat_capacity_that_carries_half_the_heat": 2.5}, "heat_carriers_along_the_worst_direction": {"median_speed_km_per_s": 1.5, "median_lifetime_ps": 18, "percent_of_heat_capacity_that_carries_half_the_heat": 0.09}, "frequency_below_which_heat_is_carried_cm-1": {"50%": 154, "90%": 319}, "percent_of_heat_by_frequency_cm-1": {"0 to 50": 8, "50 to 100": 19, "100 to 150": 20, "150 to 200": 18, "200 to 250": 12, "250 to 300": 10, "300 to 350": 6, "350 to 400": 3, "over 400": 3}, "percent_of_heat_by_branch": {"1": 3, "2": 12, "3": 6, "4": 7, "5": 13, "6": 12, "7 to 54": 48}, "modes_that_carry_the_most_heat": [{"branch": 2, "at": "q = (0, 1/5, 1/5)", "equivalent_wavevectors": 4, "frequency_cm-1": 42, "speed_km_per_s": 5.2, "lifetime_ps": 27, "percent_of_heat": 1.6}, {"branch": 2, "at": "q = (0, 1/5, 0)", "equivalent_wavevectors": 2, "frequency_cm-1": 41, "speed_km_per_s": 5.3, "lifetime_ps": 37, "percent_of_heat": 1.3}, {"branch": 5, "at": "q = (1/7, 0, 0)", "equivalent_wavevectors": 2, "frequency_cm-1": 80, "speed_km_per_s": 8.2, "lifetime_ps": 11, "percent_of_heat": 1.2}, {"branch": 2, "at": "q = (1/7, 0, 0)", "equivalent_wavevectors": 2, "frequency_cm-1": 49, "speed_km_per_s": 5.1, "lifetime_ps": 25, "percent_of_heat": 1.1}, {"branch": 5, "at": "q = (1/7, 0, −1/5)", "equivalent_wavevectors": 2, "frequency_cm-1": 79, "speed_km_per_s": 8.1, "lifetime_ps": 12, "percent_of_heat": 1.1}, {"branch": 4, "at": "q = (0, 1/5, 0)", "equivalent_wavevectors": 2, "frequency_cm-1": 64, "speed_km_per_s": 8.3, "lifetime_ps": 12, "percent_of_heat": 1.1}, {"branch": 5, "at": "q = (0, 1/5, 1/5)", "equivalent_wavevectors": 4, "frequency_cm-1": 66, "speed_km_per_s": 6.8, "lifetime_ps": 6.4, "percent_of_heat": 0.7}, {"branch": 5, "at": "q = (1/7, 0, 1/5)", "equivalent_wavevectors": 2, "frequency_cm-1": 82, "speed_km_per_s": 7.9, "lifetime_ps": 9.2, "percent_of_heat": 0.7}], "heat_capacity_weighted_anharmonic_linewidth_percent_of_frequency": 1.6, "cubic_forces_at_classical_thermal_displacements_percent_of_harmonic": 19, "four_phonon_percent_of_heat_carrying_phonons_scattering": 9, "tunnelling_percent_of_conductivity": null}, "ground_state": {"method": "r²SCAN+U+rVV10", "program": "dft", "energy_above_hull_meV_per_atom": 140, "magnetic_order": "ferromagnetic"}, "notes_on_the_results": {"notes": ["The direction of the lowest principal value lies along the normal to a and b.", "The conductivity would be 13% higher without four-phonon scattering, and 7% lower in the relaxation-time approximation.", "Our own correction for the longest sound waves, which phono3py's mesh samples poorly, gives 6% of the conductivity.", "The grains' walls are taken to scatter every phonon. The conductivity in grains includes 0.86 W/(m K) of tunnelling, which was calculated again with the walls' scattering added to the modes' widths. The values by axis within one grain include tunnelling.", "Tunnelling isn't calculated again for the mean values without four-phonon scattering and with one isotope of each element, but is held at 0.86 W/(m K).", "By the fitted force constants, the lowest optical mode at Γ is 41 cm⁻¹, moving the atoms mostly along a, with 51% of its kinetic energy on Mn (24% on Mn2 and 15% on Mn3), 32% on O (13% on O3) and 17% on Sn; and the lowest mode of the waves that double the cell, at q = (0, 0, 1/2), is 25 cm⁻¹, moving the atoms mostly along a, with 37% of its kinetic energy on Sn, 34% on Mn (34% on Mn3) and 29% on O (19% on O4 and 10% on O1). Under 40 cm⁻¹ the fit can be off by tens of cm⁻¹, and can hide a weak instability. A mode can be low because its atoms are heavy, so these shares needn't show which atom is held most loosely.", "A separate calculation of its harmonic spectrum, by frozen waves, found no imaginary mode at its own wavevectors."]}, "run_times": {"this_property": ["Drawing of randomly displaced supercells: 1 s on 4 vCPUs (AMD EPYC).", "r²SCAN+U+rVV10 single point, 82 runs (spin-polarised): from 9 s (54 atoms, 2×2×2 k-mesh) to 2.0 min (90 atoms, 18 k-points) on 16 vCPUs, summing to 51 min.", "PBEsol+U single point (18 atoms, 48 k-points, spin-polarised): 17 s on 4 vCPUs (Intel Xeon).", "PBEsol+U relaxation, 3 runs (18 atoms, spin-polarised): from 5 s (42 k-points, 2 steps) to 23 s (192 k-points, 2 steps) on 16 vCPUs, summing to 42 s.", "PBEsol+U single point with band energies, 3 runs (18 atoms, 192 k-points, spin-polarised): from 22 s (bands at 17 k-points) to 28 s (bands at 42 k-points) on 16 vCPUs (Intel Xeon), summing to 75 s.", "PBEsol+U DFPT permittivity and Born charges with their ground state (18 atoms, 75 k-points, further k-points of its own for the field's response, spin-polarised): 64 s on 16 vCPUs (Intel Xeon).", "phono3py and FourPhonon, phonon Boltzmann transport with three-phonon scattering and randomly sampled four-phonon processes, after a fit of force constants to given forces (18 atoms, 350 three-phonon q-points): 5.6 min on 16 vCPUs (AMD EPYC).", "Together these used 16 vCPU-hours."]}}